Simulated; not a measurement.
{"formula": "Ag2PdAlF6", "space_group": "P-1", "property": "electric field gradients and quadrupole couplings", "method": {"name": "r²SCAN", "program": "dft", "known_error": "In our tests on 74 crystals, none a known magnet or with a U, 83 quadrupole couplings lay typically 10% from the measured ones, but small ones can be far off, and in four salts with nearly degenerate d orbitals Fe's Mössbauer splittings were mostly 1.6 to 3 times too large."}, "notes": ["The gradients are for atoms at rest. Vzz is the tensor's principal value of largest size. A coupling is the size of eQVzz/h, for the isotope's tabulated quadrupole moment Q (Stone, IAEA, INDC(NDS)-0833, 2021). A site's number counts its element's sites in the structure's order.", "The gradients are those of the magnetic state, whose order, uneven filling of the orbitals or slight distortion can give a site a gradient or an asymmetry that the structure's symmetry forbids. Where it makes a site's atoms differ, the largest is given. An NQR line leaves out the hyperfine field of that order, which would split it.", "The remaining notes are on the crystal's structure and ground state.", "r²SCAN can choose the wrong magnetic order, or give one to a crystal that really has none."], "caution": "Some of these results are doubtful; see the notes after them.", "values": {"sites": {"Ag": {"Vzz_1e21_V_per_m2": -4.54, "asymmetry": 0.67}, "Pd": {"Vzz_1e21_V_per_m2": null}, "Al": {"Vzz_1e21_V_per_m2": -1.1, "asymmetry": 0.74, "Vzz_axis": "towards a neighbouring F", "isotope": "27Al", "quadrupole_coupling_size_MHz": 3.89, "highest_NQR_line_MHz": 1.07}, "F1": {"Vzz_1e21_V_per_m2": 9.34, "asymmetry": 0.7}, "F2": {"Vzz_1e21_V_per_m2": 5.79, "asymmetry": 0.92}, "F3": {"Vzz_1e21_V_per_m2": -5.57, "asymmetry": 0.98}}}, "structure": {"cell": {"a": 5.101, "b": 5.279, "c": 5.475, "alpha": 65.44, "beta": 73.57, "gamma": 88.71}, "sites": [["Ag", "2i", 0.1974, 0.8092, 0.4822], ["Pd", "1a", 0, 0, 0], ["Al", "1e", 0.5, 0.5, 0], ["F", "2i", 0.2471, 0.38, 0.8864], ["F", "2i", 0.2519, 0.4306, 0.3302], ["F", "2i", 0.4041, 0.8567, 0.8419]], "relaxed_in": "r²SCAN", "starting_structure": "a calculated one from the Alexandria database"}, "ground_state": {"method": "r²SCAN", "program": "dft", "energy_above_hull_meV_per_atom": 60, "magnetic_order": "antiferromagnetic"}, "notes_on_the_results": {"notes": ["In 10²¹ V/m², Vzz comes out as −9.15 (asymmetry 0.23) at Pd. That isn't given as a value, since it's what is left of large parts that cancel, on which our codes have disagreed.", "By Löwdin's projections, Al's p orbital along the axis of Vzz holds 0.39 electrons, and the two across it 0.38 each on average. These counts move charge from anions to cations, so they compare only between sites with like neighbours, and to about 0.03 electron. In our tests an imbalance of under 0.2 electron followed the gradient poorly.", "Where the asymmetry is near 1, Vzz's sign and axis say little.", "The remaining notes are on the crystal's structure and ground state.", "Without a U, the gap in r²SCAN of a compound with moments on an open d shell can be several times too narrow."]}, "run_times": {"this_property": ["r²SCAN single point with electric field gradients (20 atoms, 168 k-points, spin-polarised): 65 s on 16 vCPUs (AMD EPYC).", "r²SCAN single point (20 atoms, 168 k-points, spin-polarised): 70 s on 16 vCPUs (AMD EPYC).", "Together these used 36 vCPU-minutes."]}}